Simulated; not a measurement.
{"formula": "Y3ZrZn4", "space_group": "P4/mmm", "property": "relaxed structure and formation energy", "method": {"name": "r²SCAN", "program": "dft", "known_error": "On alloys and other crystals with few anions or none in our tests, it missed measured formation enthalpies by 0.05 eV per atom and volumes by 1.5% on average. Its competing phases and elements may have used any of our builds. Put on one zero, their energies agreed within 0.13 meV per atom in nine of ten, but about one magnetic run in fifty ended in another state."}, "notes": ["A learned potential took the relaxation's first steps, and DFT finished it. No distortion of lower symmetry was looked for, except any that an order of spins or orbitals brings, so the crystal may be unstable against one.", "The hull is built from a list of measured and predicted phases of these elements, in the same method. Most of those were relaxed by a learned potential and then loosely by DFT, which in a few left the potential's cell as it was.", "In our tests the cohesive energies of 22 transition metals missed by 0.4 eV per atom on average, and a compound carries its elements' errors in proportion.", "The states at the Fermi level are averaged over about 0.1 eV.", "A label such as Y1 counts that element's sites, in the structure's order.", "The formation energy is relative to hcp Y (ferromagnetic in r²SCAN, unlike the real metal; the moments lower that metal by about 40 meV per Y atom), ω-Zr (lower in r²SCAN than its usual form) and hcp Zn.", "Our list of phases has no other structure of this formula, so none was compared."], "caution": "Some of these results are doubtful; see the notes after them.", "values": {"formation_energy_eV_per_atom": -0.349, "energy_above_hull_meV_per_atom": 21, "cohesive_energy_eV_per_atom": 3.34, "band_gap_eV": 0.0, "states_at_fermi_level_per_eV_per_atom": 0.75, "unenhanced_sommerfeld_coefficient_mJ_per_K2_per_mol_of_atoms": 1.77, "density_g_per_cm3": 5.99, "volume_Å3_per_atom": 21.48, "magnetic_order": "antiferromagnetic", "kind_of_order_is_decided_in_this_method": true, "net_moment_μB_per_formula_unit": 0.0, "dimensions_of_bonding": 3, "is_polar": false, "nearest_neighbours_Å": {"Zr–Zn": 2.9, "Y–Zn": 3.07}, "neighbours": {"Y1": "8 Zn at 3.07 Å and 6 Y (4 at 3.52 and 2 at 3.61 Å)", "Y2": "8 Zn (4 at 3.07 and 4 at 3.10 Å), 1 Zr at 3.34 Å and 5 Y (4 at 3.52 and 1 at 3.61 Å)", "Zr": "8 Zn at 2.90 Å, 2 Y at 3.34 Å and 4 Zr at 3.52 Å", "Zn1": "8 Y at 3.07 Å", "Zn2": "4 Zr at 2.90 Å, 1 Zn at 2.99 Å and 4 Y at 3.10 Å"}, "lowest_mixture_of_other_formulas": [{"formula": "YZn", "space_group": "Pm-3m", "share_of_atoms": 0.75, "formation_energy_eV_per_atom": -0.385, "structure_is_from": "the Materials Project"}, {"formula": "ZrZn", "space_group": "Pm-3m", "share_of_atoms": 0.25, "formation_energy_eV_per_atom": -0.322, "structure_is_from": "the Materials Project"}], "energy_above_that_mixture_meV_per_atom": 21}, "structure": {"cell": {"a": 3.515, "c": 13.907}, "sites": [["Y", "1a", 0, 0, 0], ["Y", "2g", 0, 0, 0.2598], ["Zr", "1b", 0, 0, 0.5], ["Zn", "2h", 0.5, 0.5, 0.13], ["Zn", "2h", 0.5, 0.5, 0.3925]], "relaxed_in": "r²SCAN", "before_relaxation": {"source": "a calculated one from the Alexandria database", "space_group": "P4/mmm", "cell": {"a": 3.522, "c": 14.053}, "sites": [["Y", "1a", 0, 0, 0], ["Y", "2g", 0, 0, 0.2593], ["Zr", "1b", 0, 0, 0.5], ["Zn", "2h", 0.5, 0.5, 0.1292], ["Zn", "2h", 0.5, 0.5, 0.3918]]}}, "notes_on_the_results": {"notes": ["DFT often gives a metal weak moments that the real one lacks, so this one's may not be real."]}, "run_times": {"relaxation_and_ground_state": ["The learned potential PET-MAD, first guess at the structure, which DFT may not use (8 atoms): 9 s on 4 vCPUs (AMD EPYC).", "r²SCAN single point, 8 runs: from 9 s (8 atoms, 256 k-points, light settings) to 54 s (16 atoms, 128 k-points, spin-polarised, light settings) on 4 vCPUs (AMD EPYC), summing to 3.4 min.", "r²SCAN single point, 6 runs (spin-polarised): from 17 s (16 atoms, 128 k-points, light settings) to 52 s (32 atoms, 200 k-points) on 16 vCPUs (AMD EPYC), summing to 2.4 min.", "r²SCAN relaxation, 3 runs (spin-polarised): from 14 s (8 atoms, 256 k-points, 4 steps) to 53 s (32 atoms, 81 k-points, 5 steps) on 16 vCPUs (AMD EPYC), summing to 88 s.", "r²SCAN single point with band energies (32 atoms, 200 k-points, bands at 60 k-points, spin-polarised): 87 s on 16 vCPUs (AMD EPYC).", "Together these used 1.7 vCPU-hours."]}}